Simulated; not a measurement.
{"formula": "LiNpCl6", "space_group": "C2/m", "property": "orbital make-up of the electronic states", "method": {"name": "r²SCAN+rVV10, with Löwdin's projections of the states", "program": "our DFT code", "known_error": "In our tests on 61 crystals, our DFT code and VASP agreed within 0.05 eV on a centre and 1 point on a share nine times in ten, but another choice of orbitals often changes a share by 10 to 60% of itself, and typically moves a centre by 0.1 eV, or by 0.3 for an early metal's d and 0.7 for a metal's p."}, "notes": ["Our DFT code projects the states on free atoms' orbitals, made orthogonal by Löwdin's method, and our own script averages over energy, so counts and shares are approximate.", "A shell's centre is the mean energy of the middle 80% of its filled states, over all its element's atoms, and its marks are the means around their 10% and 90% points. Its count includes its share of the bonds, so a formally empty shell has one too.", "Energies are from the valence-band top, and states are counted down to −12 eV, or −17 for Np 6d and Cl 3p. A shell may have gaps between its marks, so its centre is a mean and needn't be a level. Weight in a distant band can pull a mark far out, and the centre too.", "In reality the 5f states of Np are much changed by spin–orbit coupling and by correlation, which are left out, so their figures are only a rough guide.", "The shares of the highest filled and the lowest empty state are means over any states that are degenerate with them. Those within 0.3 eV can differ, since a flatter band nearby can outweigh that state.", "The rest of the states lies in shells that aren't named, such as most elements' outer s, or in no orbital, as between the atoms. Most metals' empty p shells aren't projected on, so their neighbours' counts and shares take in part of that weight.", "The d shell of Np is wide enough to take in part of the neighbours' states, so its weight in the filled states can be too high.", "The remaining notes are on the crystal's structure and ground state.", "A partly filled 5f shell has several states in r²SCAN, and a calculation can end in one that is up to 0.1 eV per atom above the lowest, with another gap and another ranking of the magnetic orders.", "The ground state's moments on neptunium are the spins alone, without the orbital moments that spin–orbit coupling brings. The real moments on neptunium, and their order, may be quite different, or they may vanish.", "r²SCAN puts the filled 5f levels of neptunium too high and the empty ones too low, so the real gap may be much wider than r²SCAN's, as it was by 1.5 to 2 eV in our tests of three dioxides.", "With spin–orbit coupling a gap in r²SCAN+rVV10 is usually too narrow, so it needn't be nearer the real one than the gap without.", "r²SCAN+rVV10 can choose the wrong magnetic order, or give one to a crystal that really has none."], "structure": {"cell": {"a": 6.37, "b": 10.867, "c": 6.299, "beta": 109.03}, "sites": [["Li", "2a", 0, 0, 0], ["Np", "2d", 0, 0.5, 0.5], ["Cl", "4i", 0.2554, 0, 0.7403], ["Cl", "8j", 0.2509, 0.3412, 0.752]], "relaxed_in": "r²SCAN+rVV10", "starting_structure": "a calculated one from the Alexandria database"}, "values": {"filled_shells": {"Np 6d": {"electrons_per_atom": 2.4, "centre_eV": null, "lower_mark_eV": null, "upper_mark_eV": -2.2}, "Np 5f": {"electrons_per_atom": 3.8, "centre_eV": -1.26, "lower_mark_eV": -2.4, "upper_mark_eV": -0.1}, "Cl 3p": {"electrons_per_atom": 5.3, "centre_eV": -2.08, "lower_mark_eV": -3.4, "upper_mark_eV": -1.0}}, "shares_within_0.3_eV_of_the_valence_band_top_percent": {"Np 5f": 68, "Cl 3p": 32, "the rest": 1}, "shares_within_0.3_eV_of_the_conduction_band_bottom_percent": {"Np 5f": 76, "Cl 3p": 22, "the rest": 2}, "shares_of_the_highest_filled_state_percent": {"Np 5f": 61, "Cl 3p": 38, "the rest": 1}, "shares_of_the_lowest_empty_state_percent": {"Np 5f": 72, "Cl 3p": 25, "the rest": 3}}, "ground_state": {"method": "r²SCAN+rVV10", "program": "our DFT code", "energy_above_hull_meV_per_atom": 22, "magnetic_order": "antiferromagnetic"}, "notes_on_the_results": {"notes": ["Part of Np 6d lies far down, among the s bands, which pull its lower mark down to −14.5 eV, and can pull its centre too, which comes out at −5.31 eV, so neither is given as a value."]}, "run_times": {"this_property": ["Our DFT code, r²SCAN+rVV10 single point with density of states (16 atoms, 60 k-points, 540-point k-mesh for the density of states, spin-polarised): 4.2 min on 16 vCPUs (Intel Xeon)."]}}